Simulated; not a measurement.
{"material": "Os(0001) on ZnF₂(110) (rutile structure)", "family": "metal films on oxides and halides", "design": {"metal": "Os(0001)", "substrate": "ZnF2(110)"}, "interface": "Os(0001) on ZnF₂(110) (rutile structure)", "metal_structure": "hcp", "model": "A clean film on a clean face, at 0 K. It is strained to a common cell with at least six of its atoms to a layer, and never to a smaller one or a multiple of that, even where the two lattices match, so it usually meets the face at many different sites. The work of adhesion is the work to part them, or twice the metal's surface energy if that is less. The contact angle follows from it by the Young–Dupré equation.", "method": "r²SCAN+rVV10 with PAW at 450 eV, in the DFT code. The learned potential PET-MAD searched for the face's reconstruction and the film's placing, and DFT relaxed the lowest that it found, with the ceramic's lower half held and the film's outer layers rigid. There is no dipole correction. Each material's crystal and surface energy, and an insulator's band edges, were calculated once beforehand, and aren't among this design's timed runs.", "check_against_measurements": {"summary": "The work of adhesion was compared with published wetting, mostly read at second hand (Harding 1970, Ogino 1973, Li 1992, Gladkikh 2015, and others). Nearly all is of liquid drops, whose works were divided by 0.78, the median ratio of the liquids' measured tensions to the calculated surface energies. On 46 pairs, changes were 0.73 J/m² off, against 0.84 for predicting none, but changes of substrate alone were no better than predicting none, and Fe, Co and Ni on silica came out about 1 J/m² too low. So the least change is supported only for a change of metal. A single contact angle, fitted to all pairs, does better, at 0.60. Pairs that reacted in the laboratory were left out, though some are allowed here, such as Ti on MgO. The angle was not scored, and the height and the barrier are unchecked. Three pairs that were found later, on Y₂O₃ and BaTiO₃, were missed by 0.4 to 0.6 J/m², and leave those figures nearly as they are. Only 16 of the listed crystals were compared, so the rest are unchecked, as are films of Sb, Bi and compounds.", "properties": {"work of adhesion": {"bar": "missed, with an error in a change of 0.73 J/m² where at most 0.45 was allowed, and 73% of signs right where 80% were needed", "least_change_taken_as_resolved": "0.8 J/m²"}}, "failed": {"a work of adhesion's change between two substrates": "an error in a change of 0.68 J/m², against a bar of 0.45 and 0.60 for predicting no change"}}, "work_of_adhesion_J_per_m2": 0.85, "work_to_part_J_per_m2": 0.85, "work_to_part_before_sides_relax_J_per_m2": 1.42, "work_to_part_by_PET_MAD_J_per_m2": 0.49, "given_back_as_sides_relax_J_per_m2": {"film": 0.04, "ceramic": 0.53}, "contact_angle_degrees": 140, "metal_surface_energy_J_per_m2": 3.64, "ceramic_surface_energy_mean_of_both_faces_J_per_m2": 0.74, "first_layer_above_highest_ceramic_atom_angstrom": 2.06, "first_layer_to_nearest_ceramic_atom": {"Os–F": {"least_angstrom": 2.12, "mean_angstrom": 2.92, "film_atoms": 13, "film_atoms_near_the_least": 4, "near_means_within_angstrom": 0.35}, "Os–Zn": {"least_angstrom": 2.85, "mean_angstrom": 3.44, "film_atoms": 13, "film_atoms_near_the_least": 3, "near_means_within_angstrom": 0.35}}, "in_the_top_angstrom_of_a_cell_of_the_bare_face": "1 F", "area_angstrom2": 82.6, "film_principal_strains": [0.0262, -0.0409], "angle_as_laid_between_film_shortest_in_plane_bond_and_face_shortest_repeat_degrees": 10.9, "k_mesh": [4, 2, 1], "electron_barrier_with_HSE06_edges_eV": 1.82, "ceramic_HSE06_gap_on_its_mesh_eV": 6.19, "barrier_range_over_the_middle_atoms_eV": 1.31, "barrier_definition": "The bulk's HSE06 conduction edge, lined up on the electrostatic potential at the slab's middle atoms, less the slab's r²SCAN+rVV10 Fermi level. The range is the span of those atoms' line-ups. That span is between single sites of a thin, relaxed slab, and isn't the mean's error. In 173 test designs the innermost atoms alone moved the mean by at most about 0.25 eV.", "bulk_HSE06_and_r2SCAN_edges_seconds_on_16_CPUs": 20, "crystals": ["ZnF₂ is indexed in P42/mnm, with a = 4.683 Å, c = 3.118 Å, as DFT relaxed it. It started from the Crystallography Open Database's entry 2103615, which PET-MAD relaxed first."], "structure_relaxed_by_PET_MAD": {"cell_angstrom": [[-6.623, 3.118, 0.0], [-6.623, -9.355, 0.0], [0.0, 0.0, 28.891]], "elements": ["F", "F", "F", "F", "F", "F", "F", "F", "F", "F", "F", "F", "Zn", "Zn", "Zn", "Zn", "Zn", "Zn", "Zn", "Zn", "F", "F", "F", "F", "F", "F", "F", "F", "F", "F", "F", "F", "F", "F", "F", "F", "Zn", "Zn", "Zn", "Zn", "Zn", "Zn", "Zn", "Zn", "F", "F", "F", "F", "F", "F", "F", "F", "F", "F", "F", "F", "F", "F", "F", "F", "Zn", "Zn", "Zn", "Zn", "Zn", "Zn", "Zn", "Zn", "F", "F", "F", "F", "Os", "Os", "Os", "Os", "Os", "Os", "Os", "Os", "Os", "Os", "Os", "Os", "Os", "Os", "Os", "Os", "Os", "Os", "Os", "Os", "Os", "Os", "Os", "Os", "Os", "Os", "Os", "Os", "Os", "Os", "Os", "Os", "Os", "Os", "Os", "Os", "Os", "Os", "Os", "Os", "Os", "Os", "Os", "Os", "Os", "Os", "Os", "Os", "Os", "Os", "Os", "Os"], "positions_angstrom": [[-9.934, -6.24, 5.5], [-9.934, -3.122, 5.5], [-3.312, -0.003, 5.5], [-3.312, -3.122, 5.5], [-12.018, -4.679, 6.632], [-5.395, -4.679, 6.632], [-5.395, 1.558, 6.632], [-5.395, -1.56, 6.632], [-7.851, -4.679, 6.632], [-7.851, -1.56, 6.632], [-7.851, -7.797, 6.632], [-1.228, -1.56, 6.632], [-6.623, -6.238, 6.827], [-6.623, -3.12, 6.827], [-6.623, 3.117, 6.827], [-6.623, -0.001, 6.827], [-9.934, -4.68, 6.641], [-9.934, -1.562, 6.641], [-3.312, 1.556, 6.641], [-3.312, -1.562, 6.641], [-9.934, -6.238, 8.071], [-9.934, -3.12, 8.071], [-3.311, -0.001, 8.071], [-3.311, -3.12, 8.071], [-6.623, -6.237, 8.789], [-6.623, -3.119, 8.789], [-0.0, -0.0, 8.789], [-6.623, -0.0, 8.789], [-8.628, -4.678, 10.085], [-8.628, -1.559, 10.085], [-8.628, -7.796, 10.085], [-2.005, -1.559, 10.085], [-11.24, -4.678, 10.085], [-4.617, -4.678, 10.085], [-4.617, 1.559, 10.085], [-4.617, -1.559, 10.085], [-9.934, -6.237, 10.085], [-9.934, -3.118, 10.085], [-3.311, 0.0, 10.085], [-3.311, -3.118, 10.085], [-6.623, -4.678, 10.085], [-6.623, -1.559, 10.085], [-6.623, -7.796, 10.085], [-6.623, 1.559, 10.085], [-6.64, -6.221, 11.452], [-6.623, -3.118, 11.466], [-6.625, 3.117, 11.493], [-6.606, -0.017, 11.452], [-9.902, -6.255, 12.122], [-9.914, -3.11, 12.118], [-3.343, 0.02, 12.123], [-3.326, -3.124, 12.119], [-12.016, -4.649, 13.479], [-5.366, -4.66, 13.536], [-5.324, 1.528, 13.59], [-5.318, -1.57, 13.608], [-7.923, -4.662, 13.607], [-7.875, -1.574, 13.545], [-7.916, -7.76, 13.588], [-1.223, -1.591, 13.489], [-6.65, -6.213, 13.438], [-6.62, -3.117, 13.45], [0.0, 0.002, 13.521], [-6.586, -0.021, 13.435], [-9.97, -4.662, 13.361], [-3.31, -4.678, 13.387], [-3.309, 1.562, 13.45], [-3.27, -1.573, 13.364], [-10.126, -6.133, 14.656], [-10.044, -3.078, 14.675], [-3.095, -0.097, 14.653], [-3.209, -3.164, 14.674], [-8.651, -7.431, 16.968], [-11.255, -8.158, 16.965], [-5.654, -4.049, 16.926], [-8.128, -4.807, 16.948], [-10.695, -5.562, 16.913], [-13.261, -6.228, 16.913], [-2.58, -0.668, 16.918], [-5.155, -1.413, 16.945], [-7.63, -2.166, 16.933], [-10.199, -2.891, 16.887], [-6.16, -6.692, 16.92], [-7.128, 0.48, 16.926], [-3.084, -3.327, 16.887], [-7.639, -6.282, 19.049], [-10.196, -6.994, 19.051], [-4.584, -2.926, 19.026], [-7.135, -3.642, 19.039], [-9.692, -4.356, 19.019], [-12.222, -5.086, 19.021], [-8.15, -8.926, 19.037], [-4.079, -0.286, 19.046], [-6.634, -1.003, 19.041], [-9.187, -1.716, 19.008], [-5.09, -5.565, 19.02], [-12.749, -7.717, 19.04], [-2.053, -2.198, 19.012], [-8.674, -7.408, 21.236], [-11.221, -8.128, 21.236], [-5.617, -4.05, 21.236], [-8.164, -4.77, 21.236], [-10.712, -5.49, 21.236], [-13.259, -6.209, 21.236], [-2.561, -0.692, 21.236], [-5.108, -1.412, 21.236], [-7.655, -2.131, 21.236], [-10.202, -2.851, 21.236], [-6.127, -6.689, 21.236], [-7.146, 0.507, 21.236], [-3.07, -3.331, 21.236], [-7.655, -6.289, 23.391], [-10.202, -7.009, 23.391], [-4.598, -2.931, 23.391], [-7.146, -3.65, 23.391], [-9.693, -4.37, 23.391], [-12.24, -5.09, 23.391], [-8.164, -8.928, 23.391], [-4.089, -0.292, 23.391], [-6.636, -1.012, 23.391], [-9.183, -1.731, 23.391], [-5.108, -5.57, 23.391], [-12.749, -7.728, 23.391], [-2.051, -2.211, 23.391]]}, "structure_relaxed_by_DFT": {"cell_angstrom": [[-6.623, 3.118, 0.0], [-6.623, -9.355, 0.0], [0.0, 0.0, 28.891]], "elements": ["F", "F", "F", "F", "F", "F", "F", "F", "F", "F", "F", "F", "Zn", "Zn", "Zn", "Zn", "Zn", "Zn", "Zn", "Zn", "F", "F", "F", "F", "F", "F", "F", "F", "F", "F", "F", "F", "F", "F", "F", "F", "Zn", "Zn", "Zn", "Zn", "Zn", "Zn", "Zn", "Zn", "F", "F", "F", "F", "F", "F", "F", "F", "F", "F", "F", "F", "F", "F", "F", "F", "Zn", "Zn", "Zn", "Zn", "Zn", "Zn", "Zn", "Zn", "F", "F", "F", "F", "Os", "Os", "Os", "Os", "Os", "Os", "Os", "Os", "Os", "Os", "Os", "Os", "Os", "Os", "Os", "Os", "Os", "Os", "Os", "Os", "Os", "Os", "Os", "Os", "Os", "Os", "Os", "Os", "Os", "Os", "Os", "Os", "Os", "Os", "Os", "Os", "Os", "Os", "Os", "Os", "Os", "Os", "Os", "Os", "Os", "Os", "Os", "Os", "Os", "Os", "Os", "Os"], "positions_angstrom": [[-9.934, -6.24, 5.5], [-9.934, -3.122, 5.5], [-3.312, -0.003, 5.5], [-3.312, -3.122, 5.5], [-12.018, -4.679, 6.632], [-5.395, -4.679, 6.632], [-5.395, 1.558, 6.632], [-5.395, -1.56, 6.632], [-7.851, -4.679, 6.632], [-7.851, -1.56, 6.632], [-7.851, -7.797, 6.632], [-1.228, -1.56, 6.632], [-6.623, -6.238, 6.827], [-6.623, -3.12, 6.827], [-6.623, 3.117, 6.827], [-6.623, -0.001, 6.827], [-9.934, -4.68, 6.641], [-9.934, -1.562, 6.641], [-3.312, 1.556, 6.641], [-3.312, -1.562, 6.641], [-9.934, -6.238, 8.071], [-9.934, -3.12, 8.071], [-3.311, -0.001, 8.071], [-3.311, -3.12, 8.071], [-6.623, -6.237, 8.789], [-6.623, -3.119, 8.789], [-0.0, -0.0, 8.789], [-6.623, -0.0, 8.789], [-8.628, -4.678, 10.085], [-8.628, -1.559, 10.085], [-8.628, -7.796, 10.085], [-2.005, -1.559, 10.085], [-11.24, -4.678, 10.085], [-4.617, -4.678, 10.085], [-4.617, 1.559, 10.085], [-4.617, -1.559, 10.085], [-9.934, -6.237, 10.085], [-9.934, -3.118, 10.085], [-3.311, 0.0, 10.085], [-3.311, -3.118, 10.085], [-6.623, -4.678, 10.085], [-6.623, -1.559, 10.085], [-6.623, -7.796, 10.085], [-6.623, 1.559, 10.085], [-6.661, -6.207, 11.431], [-6.626, -3.117, 11.447], [-6.627, 3.116, 11.446], [-6.59, -0.03, 11.429], [-9.908, -6.274, 12.062], [-9.902, -3.095, 12.026], [-3.353, 0.036, 12.06], [-3.342, -3.144, 12.026], [-12.026, -4.631, 13.28], [-5.348, -4.653, 13.396], [-5.279, 1.508, 13.469], [-5.275, -1.577, 13.493], [-7.985, -4.658, 13.497], [-7.909, -1.587, 13.413], [-7.986, -7.743, 13.46], [-1.236, -1.613, 13.288], [-6.663, -6.217, 13.564], [-6.627, -3.121, 13.562], [-0.013, 0.001, 13.722], [-6.594, -0.022, 13.546], [-10.01, -4.656, 13.194], [-3.317, -4.68, 13.261], [-3.321, 1.561, 13.398], [-3.251, -1.581, 13.193], [-10.251, -6.041, 14.557], [-10.084, -3.082, 14.518], [-3.016, -0.187, 14.55], [-3.201, -3.157, 14.516], [-8.64, -7.424, 16.658], [-11.238, -8.156, 16.655], [-5.647, -4.037, 16.601], [-8.118, -4.796, 16.631], [-10.684, -5.556, 16.63], [-13.254, -6.21, 16.574], [-2.571, -0.657, 16.632], [-5.152, -1.406, 16.624], [-7.625, -2.153, 16.615], [-10.199, -2.878, 16.625], [-6.162, -6.676, 16.592], [-7.106, 0.49, 16.602], [-3.067, -3.325, 16.625], [-7.624, -6.279, 18.714], [-10.187, -6.995, 18.727], [-4.58, -2.925, 18.716], [-7.119, -3.637, 18.701], [-9.678, -4.352, 18.706], [-12.223, -5.08, 18.711], [-8.132, -8.922, 18.714], [-4.074, -0.284, 18.722], [-6.624, -0.995, 18.698], [-9.172, -1.712, 18.704], [-5.092, -5.558, 18.713], [-12.738, -7.709, 18.718], [-2.033, -2.193, 18.706], [-8.666, -7.414, 20.872], [-11.213, -8.134, 20.872], [-5.61, -4.056, 20.872], [-8.157, -4.776, 20.872], [-10.704, -5.495, 20.872], [-13.251, -6.215, 20.872], [-2.553, -0.698, 20.872], [-5.1, -1.417, 20.872], [-7.647, -2.137, 20.872], [-10.194, -2.857, 20.872], [-6.119, -6.695, 20.872], [-7.138, 0.502, 20.872], [-3.062, -3.336, 20.872], [-7.647, -6.295, 23.028], [-10.194, -7.014, 23.028], [-4.591, -2.936, 23.028], [-7.138, -3.656, 23.028], [-9.685, -4.376, 23.028], [-12.232, -5.095, 23.028], [-8.157, -8.933, 23.028], [-4.081, -0.298, 23.028], [-6.628, -1.018, 23.028], [-9.176, -1.737, 23.028], [-5.1, -5.575, 23.028], [-12.742, -7.734, 23.028], [-2.044, -2.217, 23.028]]}, "run_times": ["search of a film's placings with PET-MAD (124 atoms): 91 s on 16 vCPUs (AMD EPYC).", "r²SCAN+rVV10 relaxation of a slab, 5 runs (52 to 124 atoms): 28 to 698 s each on 16 vCPUs (AMD EPYC).", "r²SCAN+rVV10 levels of a slab (124 atoms): 74 s on 16 vCPUs (AMD EPYC)."]}